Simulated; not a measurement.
{"subject": "Diffusion of one Al adatom on Rh(111) under 3% of biaxial compression", "series": ["Adatoms on Rh(111) under 3% of biaxial compression, in which the adatom changes", "Al adatoms on Rh(111), under strain, in which the biaxial strain changes"], "substrate": "The cell has Rh₆₄ and one adatom, in 10.37 × 10.37 Å at 60°, and is 22.1 Å high. It was cut from the fcc crystal (a = 3.780 Å in PBEsol), with close-packed rows along x, and its lowest 32 atoms are held. The clean slab was relaxed in each semilocal method, also from one random shake, which found nothing lower by over 0.02 eV. No other reconstruction was tried, whatever the real face does.", "method": {"PBEsol": "Plane-wave PAW in the DFT code, with a cutoff of 420 eV (the middle of a smooth one), 3 × 3 k-points centred on Γ, Gaussian smearing of 0.15 eV extrapolated to zero, and a dipole correction. Sites and saddles were run without spin, unless a test of each found a lower magnetic state. Each site and saddle is converged to 0.03 eV/Å on DFT's own forces, and each saddle's DFT curvature along its path is negative or nearly zero, unless a doubt says otherwise. Forces had an SCF tolerance of 1e-6 eV an atom, which is looser than the default. Each energy had the default, and the program's search for lower electronic states. In a magnetic slab that search keeps the order of the slab's moments.", "r²SCAN+rVV10": "Converged in the same way at its own lattice constant (+0.2%), with a cutoff of 450 eV. Its points began at PBEsol's, and it had no search of its own for other sites or paths.", "RPBE": "Converged in the same way at its own lattice constant (+1.9%), with a cutoff of 420 eV. Its points began at PBEsol's, and it had no search of its own for other sites or paths.", "search": "The learned potential PET-MAD-S v1.6.0, corrected to this case's 11 PBEsol points, proposed the structures. From 6 unlike places it found 2 sites and traced 2 paths between sites, and 4 exchanges with one surface atom, of which DFT followed the lowest if it came within about 0.6 eV of the hops. Every energy here is DFT's, but which sites a saddle joins, and the stability of each point in other directions, rest on that corrected potential. An exchange that DFT didn't follow can still end far below the adatom's lowest site.", "left_out": "The energies have no zero-point or thermal part, and no spin–orbit coupling. The cell is neutral, and the surface has no defects but those named."}, "known_errors": ["No measurement on a strained, capped, alloyed or partly covered metal was compared. Against 87 measured barriers on flat faces, mostly of metals, r²SCAN+rVV10's median error is 26% (0.08 eV), more often too high than too low, which misses our mark of 20%. Between cases that share an adatom or a substrate and differ by over 0.1 eV, it has the right order in 169 of 186 pairs, with a mean error of 47% of the mean difference. The measurements have errors too, and those of different laboratories sometimes differ severalfold. On the 67 that all three have, the median errors are 25% in r²SCAN+rVV10, 26% in PBEsol and 19% in RPBE.", "Against 26 measured adsorption energies of metal atoms, nearly all on metals, r²SCAN+rVV10's median error is 26% (0.53 eV; always guessing the measured median gives 15%), and it binds too strongly in 21. That misses our mark of 10%.", "A harder search from other starts, begun on another potential, was made for 24 random cases of this sort. It changed none of 31 barriers by over 0.03 eV, and 2 more had a value in only one of the searches. Rearranged structures are only met by chance, and it met one over 0.1 eV below the usual search's lowest in 1 of those cases. In one its lowest site was 1.6 eV (20%) higher.", "In 15 random cases on flat metals, two more layers with a finer k-mesh and more vacuum changed barriers by a mean of 0.01 eV (2% of their mean size) and at most 0.03 eV, and adsorption energies by a mean of 0.04 eV (1% or less of their mean size) and at most 0.14 eV. In 1 case the larger cell gave no barrier. In one more the two cells' lowest sites were unlike structures, 2.8 eV apart.", "In 11 random cases on flat metals, a wider cell changed barriers by a mean of 0.01 eV (3% of their mean size) and at most 0.07 eV, and adsorption energies by a mean of 0.04 eV (1% of their mean size) and at most 0.11 eV. In one more the two cells' lowest sites were unlike structures, 1.1 eV apart."], "meanings": "An adsorption energy is from the clean slab and the free atom, and is negative where the atom binds. A barrier for hopping is the highest saddle on the lowest route that was found from the adatom's lowest site to a copy of it, less that site's energy. A structure counts as rearranged, and not as a site, if an atom of the slab has left its place, or if the adatom lies over 2 Å below where it would touch the slab from above (by covalent radii).", "doubts": ["Some of these results are doubtful; see the notes after them."], "energies_eV": {"barrier for hopping, in the easiest direction": {"PBEsol": 0.157, "r²SCAN+rVV10": 0.171, "RPBE": 0.148}, "adsorption energy": {"PBEsol": -4.545, "r²SCAN+rVV10": -4.56, "RPBE": -3.808}}, "agreement_between_methods": ["The barrier for hopping spans 0.023 eV among these 3 methods, or 14% of their mean size.", "The adsorption energy spans 0.752 eV among these 3 methods, or 17% of their mean size.", "They agree on the sign of each energy that more than one of them gives."], "rates_per_second": {"about": "At 25, 100, 250 and 400 °C, for crossing one copy of that saddle from the site that its barrier counts from, by transition-state theory with no tunnelling or recrossing. Every method takes PBEsol's prefactors, which treat the adatom alone, on a held slab, as a quantum harmonic oscillator. The prefactors haven't been checked against measurements, and an error of 0.1 eV in a barrier changes a rate 49-fold at 25 °C and 5.6-fold at 400 °C.", "hopping, in the easiest direction": {"prefactor": "3.8e12, 3.8e12, 3.8e12, 3.7e12 (from vibrations of 4.7, 4.7 and 9.3 THz at the site, and 6.1 and 9.2 THz across the saddle)", "note": "The barrier is under 3 kT from 400 °C in PBEsol, r²SCAN+rVV10 and RPBE. The motion is then no longer by separate hops, and the rate is only a scale.", "PBEsol": "8.4e9, 2.9e10, 1.2e11, 2.5e11", "r²SCAN+rVV10": "4.9e9, 1.8e10, 8.4e10, 2.0e11", "RPBE": "1.2e10, 3.8e10, 1.4e11, 2.9e11", "fastest_over_slowest": "2.4, 2, 1.7, 1.5"}}, "routes_in_PBEsol": {"barrier for hopping, in the easiest direction": "Routes of this height span the whole plane. On the corrected potential one of them has 2 moves, of 1.5 and 1.5 Å, and advances by (1.3, 2.2) Å."}, "sites_and_saddles_in_PBEsol": {"lowest site": {"place": "an hcp hollow (above an atom of the second layer)", "nearest_neighbours_A": "3 Rh at 2.41", "height_over_the_clean_slab's_outermost_atom_A": 1.89, "most_displaced_atom_of_the_slab": "Rh, by 0.07 Å", "adatom's_Bader_charge_e": 1.22, "adatom's_Hirshfeld_moment_muB": 0.0, "change_in_the_work_function_eV": -0.53, "atoms_around_the_adatom_A": "Al 0.00 0.00 0.00; Rh -1.34 0.77 -1.85; Rh 1.34 0.77 -1.85; Rh 0.00 -1.55 -1.85; Rh 0.00 3.00 -1.89; Rh -2.60 -1.50 -1.89; Rh 2.60 -1.50 -1.89; Rh 0.00 0.00 -4.07"}, "saddle of the hop": {"energy_over_the_lowest_site_eV": 0.157, "place": "a bridge", "nearest_neighbours_A": "2 Rh at 2.36", "height_over_the_clean_slab's_outermost_atom_A": 1.94, "most_displaced_atom_of_the_slab": "Rh, by 0.07 Å", "adatom's_Bader_charge_e": 1.13, "adatom's_Hirshfeld_moment_muB": 0.0, "change_in_the_work_function_eV": -0.52, "adatom's_rough_share_of_the_motion_along_the_path": 0.95, "atoms_around_the_adatom_A": "Al 0.00 0.00 0.00; Rh -0.71 -1.16 -1.93; Rh 0.65 1.19 -1.93; Rh 1.90 -1.10 -1.87; Rh -1.98 1.14 -1.87; Rh 0.62 -3.36 -1.94; Rh 3.22 1.15 -1.94; Rh -3.29 -1.11 -1.94; Rh -0.68 3.40 -1.94; Rh -0.68 0.39 -4.12"}, "other site 1": {"energy_over_the_lowest_site_eV": 0.04, "place": "an fcc hollow (above no atom of the second layer)", "nearest_neighbours_A": "3 Rh at 2.42", "height_over_the_clean_slab's_outermost_atom_A": 1.93, "most_displaced_atom_of_the_slab": "Rh, by 0.07 Å", "adatom's_Bader_charge_e": 1.19, "adatom's_Hirshfeld_moment_muB": 0.0, "change_in_the_work_function_eV": -0.53, "atoms_around_the_adatom_A": "Al 0.00 0.00 0.00; Rh 0.00 1.53 -1.88; Rh -1.33 -0.77 -1.88; Rh 1.33 -0.77 -1.88; Rh -2.60 1.50 -1.92; Rh 2.60 1.50 -1.92; Rh 0.00 -3.01 -1.92"}}, "clean_surface": {"work_function_eV": {"PBEsol": 5.37, "r²SCAN+rVV10": 5.32, "RPBE": 5.04}, "top_layer's_d_band_centre_from_the_Fermi_level_eV": {"PBEsol": {"Rh": -2.06}}, "largest_Hirshfeld_moment_of_an_atom_muB": {"PBEsol": 0.0, "r²SCAN+rVV10": 0.25, "RPBE": 0.0}}, "free_atom": {"moment_muB": {"PBEsol": 1.0, "r²SCAN+rVV10": 1.0, "RPBE": 1.0}}, "notes_on_the_results": {"doubts": ["The clean slab is magnetic in r²SCAN+rVV10 (up to 0.25 μB on an atom), but not in PBEsol and RPBE. That magnetism may be an error of the functional, which its values then carry."]}, "run_times": ["r²SCAN+rVV10 relaxation of a bulk metal in the DFT code (1 atoms): 9 s on 8 vCPUs (AMD EPYC).", "r²SCAN+rVV10 relaxation of a clean slab (64 atoms): 1,235 s on 16 vCPUs (AMD EPYC).", "PBEsol relaxation of a bulk metal in the DFT code (1 atoms): 8 s on 8 vCPUs (AMD EPYC).", "PBEsol relaxation of a clean slab, 2 runs (64 atoms): 168 to 600 s each on 16 vCPUs (Intel Xeon).", "search for sites and paths on the learned potential PET-MAD-S v1.6.0 (65 atoms): 147 s on 8 vCPUs (Intel Xeon).", "PBEsol single points that steer the search in the DFT code (65 atoms): 14 s on one H100.", "search for sites and paths on the learned potential PET-MAD-S v1.6.0, corrected to the DFT points so far, 2 runs (65 atoms): 175 to 193 s each on 8 vCPUs (AMD EPYC).", "PBEsol points that settle a minimum, and its search for lower states, in the DFT code, 2 runs (65 atoms): 33 to 40 s each on one H100.", "PBEsol points that settle a saddle, and its search for lower states, in the DFT code (65 atoms): 39 s on one H100.", "PBEsol single point of a clean slab, with the search for lower states, in the DFT code (64 atoms): 318 s on 16 vCPUs (AMD EPYC).", "PBEsol states of a free atom in the DFT code (1 atoms): 65 s on 8 vCPUs (AMD EPYC).", "PBEsol single points for the adatom's vibrations in the DFT code, 2 runs (65 atoms): 26 to 31 s each on one H100.", "r²SCAN+rVV10 single point of a clean slab, with the search for lower states, in the DFT code (64 atoms): 575 s on 16 vCPUs (Intel Xeon).", "r²SCAN+rVV10 states of a free atom in the DFT code (1 atoms): 222 s on 8 vCPUs (AMD EPYC).", "r²SCAN+rVV10 points that settle a minimum, and its search for lower states, in the DFT code, 2 runs (65 atoms): 37 to 46 s each on one H100.", "r²SCAN+rVV10 points that settle a saddle, and its search for lower states, in the DFT code (65 atoms): 56 s on one H100.", "RPBE relaxation of a bulk metal in the DFT code (1 atoms): 8 s on 8 vCPUs (AMD EPYC).", "RPBE relaxation of a clean slab, 2 runs (64 atoms): 70 to 372 s each on 16 vCPUs (AMD EPYC, Intel Xeon).", "RPBE single point of a clean slab, with the search for lower states, in the DFT code (64 atoms): 419 s on 16 vCPUs (Intel Xeon).", "RPBE states of a free atom in the DFT code (1 atoms): 41 s on 8 vCPUs (AMD EPYC).", "RPBE points that settle a minimum, and its search for lower states, in the DFT code, 2 runs (65 atoms): 39 to 53 s each on one H100.", "RPBE points that settle a saddle, and its search for lower states, in the DFT code (65 atoms): 33 s on one H100."]}